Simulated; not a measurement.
{"formula": "C16H12N2O8", "space_group": "P-1", "property": "point defect", "of": {"defect": "O vacancy", "site": ["O", "2i", 0.3112, 0.172, 0.7237]}, "method": {"name": "r²SCAN+rVV10 supercell at one k-point, searched from several starting structures in PBEsol, corrected for its size, and set against HSE06's band edges", "program": "VASP 6.6.1, with our DFT code for the band edges and the permittivity, and pydefect 0.10.1 for the correction", "known_error": "Seven anion vacancies' levels were 0.6 eV from measured ones on average; formation energies were 0.5 eV off for Schottky and Frenkel pairs, nearly all in halides, and a like calculation of neutral oxygen vacancies was 0.8 eV off."}, "notes": ["Charges from +2 to −2 were calculated, in a supercell of 152 atoms whose images lie 10.2 Å apart. There, at one mean-value k-point, away from Γ, VASP relaxed ten defect structures with PBEsol, and then, with r²SCAN+rVV10, the best at each charge that the defect held. A relaxation stops, often at its first step in the second functional, once it is predicted to gain under 4 meV more in the first or 8 meV in the second, and that gain is counted. One that runs out of steps may have up to 50 meV left. The size correction (after Kumagai and Oba) uses a static permittivity of 2.9 to 4.4 by axis. Of three sites it is on the one that is lowest at a charge of 0, by 0.05 and 0.41 eV in PBEsol. Its other charges were started only there, and on another site its levels may differ. Of the eight sites that O has, only three were calculated.", "The remaining notes are on the crystal's structure and ground state.", "In a crystal of molecules, the gap in r²SCAN+rVV10 was typically 35 to 45% narrower than by G₀W₀ in our tests."], "caution": "Some of these results are doubtful; see the notes after them.", "structure": {"cell": {"a": 8.009, "b": 9.905, "c": 10.643, "alpha": 109.5, "beta": 95.32, "gamma": 111.68}, "sites": [["C", "2i", 0.0116, 0.2828, 0.444], ["C", "2i", 0.0396, 0.1712, 0.6302], ["C", "2i", 0.0665, 0.7506, 0.7943], ["C", "2i", 0.0426, 0.8982, 0.2849], ["C", "2i", 0.0543, 0.7821, 0.4536], ["C", "2i", 0.1078, 0.7974, 0.6879], ["C", "2i", 0.0997, 0.3767, 0.2259], ["C", "2i", 0.139, 0.4185, 0.1068], ["C", "2i", 0.1739, 0.4163, 0.4631], ["C", "2i", 0.2208, 0.4602, 0.3558], ["C", "2i", 0.2228, 0.922, 0.2784], ["C", "2i", 0.2365, 0.8097, 0.4455], ["C", "2i", 0.3068, 0.1416, 0.0555], ["C", "2i", 0.3188, 0.875, 0.3579], ["C", "2i", 0.3169, 0.9986, 0.1908], ["C", "2i", 0.343, 0.5871, 0.0243], ["H", "2i", 0.0346, 0.0654, 0.7749], ["H", "2i", 0.1632, 0.8132, 0.8945], ["H", "2i", 0.2358, 0.8995, 0.7074], ["H", "2i", 0.198, 0.155, -0.0012], ["H", "2i", 0.2393, 0.6222, 0.9903], ["H", "2i", 0.3157, 0.7778, 0.5093], ["H", "2i", 0.3504, 0.5604, 0.3751], ["H", "2i", 0.3689, 0.0774, 0.9861], ["H", "2i", 0.343, 0.4882, 0.9393], ["H", "2i", 0.4144, 0.2565, 0.1268], ["H", "2i", 0.4579, 0.8895, 0.3511], ["H", "2i", 0.4789, 0.686, 0.0662], ["O", "2i", 0.0338, 0.3457, 0.993], ["O", "2i", 0.2169, 0.0548, 0.1336], ["O", "2i", 0.2496, 0.5005, 0.6999], ["O", "2i", 0.3112, 0.172, 0.7237], ["O", "2i", 0.2967, 0.2162, 0.5384], ["O", "2i", 0.3016, 0.5416, 0.1375], ["O", "2i", 0.4467, 0.6262, 0.6071], ["O", "2i", 0.4685, 0.0099, 0.1737], ["N", "2i", 0.2288, 0.1885, 0.6306], ["N", "2i", 0.2994, 0.5207, 0.5994]], "relaxed_in": "r²SCAN+rVV10", "starting_structure": "a measured one from the Crystallography Open Database"}, "values": {"host_band_gap_eV": 3.24, "stable_charges": [1, 0], "transition_levels": [{"charges": "+1/0", "above_valence_band_eV": 0.68, "below_conduction_band_eV": 2.56}], "formation_energy_with_fermi_level_at_valence_band_top_eV": {"+1": -1.15, "0": -0.47}, "formation_energy_with_fermi_level_in_mid_gap_eV": -0.47, "growth_for_these_energies": {"chemical_potentials_from_elements_at_0_K_eV": {"O": -2.08}, "in_equilibrium_with": ["the phases into which the crystal would decompose, in its place", "elemental C", "solid CO₂ from the Materials Project", "solid H₂O from the Materials Project", "solid NH₄HCO₃ from the Materials Project"]}, "unpaired_electrons": {"+1": 1, "0": 0}, "capture_of_a_carrier": {"charge_before": 1, "captures": "electron", "zero_phonon_line_eV": 2.56, "relaxation_energy_eV": 0.6, "mean_phonon_energy_meV": 122, "huang_rhys_factor": null, "classical_barrier_to_nonradiative_capture_eV": 1.59, "emission_peak_if_radiative_eV": 1.96, "emission_width_at_300_K_eV": 0.65}}, "ground_state": {"method": "r²SCAN+rVV10", "program": "our DFT code", "energy_above_hull_meV_per_atom": 406, "magnetic_order": "none"}, "notes_on_the_results": {"notes": ["Its formation energy is below zero at every Fermi level, so either the crystal takes up this defect in bulk, or a competing phase that would limit it isn't listed.", "Aligned by the mean electrostatic potential, HSE06's valence-band top lies 0.36 eV below r²SCAN+rVV10's, and its conduction-band bottom 0.43 eV above r²SCAN+rVV10's, whose gap is 2.45 eV with the supercell's settings. Unless it is said below, a deep level stays put while those edges move, so its depth changes by that edge's shift.", "At a charge of 0, its nearest N (at first 1.23 Å away) moves about 0.1 Å inwards. At a charge of +1, with one unpaired electron and 80% of the atoms' spin on one O and one N, its nearest N (at first 1.23 Å away) moves about 0.2 Å outwards.", "By these energies the crystal can't form from H₂, N₂ and O₂ at 1000 K and 1 bar (−0.71 eV for H, −1.03 eV for N and −1.10 eV for O), so, of the growths that its competing phases allow, the one that needs the least of those gases is taken, whether or not it is the best. These energies put the crystal 406 meV per atom above its competing phases of other formulas, so it is taken as level with them, which narrows the chemical potentials' range or fixes them.", "At a charge of +1 the defect can capture an electron from the conduction-band bottom, which frees 2.56 eV. The atoms then move, by 2.0 amu^½ Å in mass-weighted distance, and give 0.60 eV to phonons, so the emission peaks at 1.96 eV. Of that relaxation, 0.07 eV is the correction for the cell's size, mostly for the ions' polarisation beyond it. The motion and its forces are only those within the cell. By the forces that set off that motion, the phonons' mean energy is 122 meV, and so the Huang–Rhys factor is 5.0. That makes the band 0.64 eV wide at half its height in the cold, and 0.65 eV at 300 K. The two states' parabolas cross 1.6 eV up, which is the classical barrier to capture without light. Any error in HSE06's gap passes into these energies. Stiff modes rule the phonons' mean energy, and far softer ones the atoms' motion, so that Huang–Rhys factor can't be trusted. The electron is taken from its band's edge, though by this method it first traps itself in this crystal, by perhaps 0.18 eV, which would lower the zero-phonon line by as much. In our tests in GaN, this method's emission peaks were 0.15 to 0.9 eV too low.", "With the Fermi level at the valence-band top, the formation energy is 0.21 eV at a charge of +2. By these runs that charge is never stable, and in a larger cell the defect may not keep it.", "With the Fermi level less than 1.15 eV above the valence-band top its energy is below zero, so it would form until it had pushed the Fermi level back. No growth is in equilibrium with so unstable a crystal. Its own atoms' chemical potentials are on average 0.41 eV higher than those that are used, and one element's may be many times that, which would shift the formation energies, but not the levels.", "HSE06 often makes so wide a gap too narrow, by a few tenths of an eV or, in the widest, by over 2 eV, so levels may lie further from one edge or both than is given, and one just inside the true gap may be missed. The edges' error also passes into the formation energies of charged states, and of those with a shallow or localised carrier.", "The remaining notes are on the crystal's structure and ground state.", "Its volume ends 5% smaller than in the measured structure from which it began. The calculation leaves out thermal and zero-point expansion."]}, "run_times": {"this_property": ["Our DFT code, r²SCAN single point, 2 runs (76 atoms): 18 s (18 k-points) and 54 s (60 k-points) on 16 vCPUs (Intel Xeon).", "Our DFT code, r²SCAN single point with band energies, 3 runs (76 atoms): from 26 s (36 k-points, bands at 4 k-points) to 76 s (18 k-points, bands at 70 k-points) on 16 vCPUs (Intel Xeon), summing to 2.5 min.", "Our DFT code, HSE06 single point with band energies (76 atoms, 12 k-points, bands at 4 k-points): 7.5 min on 32 vCPUs (Intel Xeon).", "Our DFT code, r²SCAN DFPT Γ-point phonons, permittivity and Born charges with their ground state (76 atoms, 36 k-points, further k-points of its own for the field's response): 13 min on 16 vCPUs (Intel Xeon).", "pydefect, finite-size charge corrections, 10 runs: 2 to 4 s each on 4 vCPUs, summing to 26 s.", "Its runs, timed or not, include those on the perfect crystal, and any on an element, but not those behind its hull of competing phases."]}}